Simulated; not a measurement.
{"material": "Ti₃Pt₅ on SiGe(110)", "family": "metallic compounds on silicon and germanium", "design": {"semiconductor": "SiGe", "face": "(110)", "contact": "Ti3Pt5"}, "name": "Ti₃Pt₅ on SiGe(110)", "semiconductor": "SiGe", "semiconductor_face": "(110)", "contact": "Ti3Pt5", "contact_structure": "relaxed from COD 1522192", "contact_space_group": "Ibam", "spin": "none, so any magnetic order is left out", "terminating_element": null, "segregated_element": null, "method": "Periodic cells of alternating semiconductor and contact, each with two interfaces and its own orientation of the contact, which takes the strain. The learned potential PET-MAD chose each cell's endings and arrangement. Our DFT code then relaxed all but the semiconductor's middle in r²SCAN (PAW, 480 eV). A barrier joins r²SCAN's Fermi level to the bulk's HSE06 band edges through the electrostatic potential in that middle, with spin–orbit coupling in the valence edge. It and the interface energy are means of the cell's two interfaces. The interface energy is against the bulk semiconductor and the strained contact, whose strain energy is the learned potential's, at the chemical potentials given, which are in the middle of any range that is left free, and against the pure element for any added atoms. That with no reservoir has each cell at the potentials that favour it least, of those that the two crystals allow. A relaxation has settled once its forces are under 0.12 eV/Å and the next step promises under 0.03 eV, or once they are under 0.35 eV/Å and two steps have gained under 0.03 eV.", "check_against_measurements": {"summary": "This method failed its comparison with measurements on such contacts. Against published barriers of 12 compound contacts on Si and Ge, half of them sputtered nitrides and most with one reading, it was 0.30 eV off (root mean square). The difference between two contacts was 0.36 eV off, which is worse than the 0.26 eV of predicting none, and had the right sign in only 7 of 18 pairs that differ by 0.2 eV or more. Three of the nitrides, including the worst miss, had an amorphous layer at the interface, which the calculation lacks, but it fails without them too. SiGe and interface energies are unchecked. So these values are this method's, and aren't known to be a real contact's.", "properties": {}}, "notes": ["with one cell, the barrier is that of the arrangement found, and another search could give a different one", "every interface is clean and at 0 K; the search lets the outer 3 to 4 Å of each crystal mix, which for a reactive metal can take up most or all of the contact, as that may be only 11 Å thick", "the search is short and can miss the lowest arrangement, and the barriers have no image lowering or band bending", "the k-mesh is shifted to leave out the zone's centre, so states at a band's very edge aren't sampled; a negative barrier means that the Fermi level lies in the band, and its size is rough", "VASP supplied the band edges' small steps from the k-mesh to the true extrema, and the spin–orbit shift", "SiGe is an ordered crystal, which stands for the alloy with equal parts"], "electron_barrier_eV": 0.78, "hole_barrier_eV": 0.25, "hse06_band_gap_eV": 1.03, "interface_energy_J_per_m2": 0.39, "interface_energy_with_no_reservoir_J_per_m2": 0.91, "values_are": "means over the cells", "cells_without_a_result": 0, "barrier_standard_error_eV": 0.14, "barrier_standard_error_is": "from the 0.14 eV by which such a contact's cells usually scatter", "chemical_potentials_against_the_elements_eV": {"Si": 0.01, "Ge": 0.01, "Ti": -1.38, "Pt": -0.82}, "cells": [{"contact_face": "(010)", "contact_strains_percent": [1.7, -4.6], "area_angstrom2": 43.5, "formula": "Ge20Pt30Si26Ti16", "electron_barrier_eV": 0.78, "hole_barrier_eV": 0.25, "interface_energy_J_per_m2": 0.39, "rough_electron_barriers_at_the_semiconductors_upper_and_lower_faces_from_the_field_in_its_middle_eV": [0.71, 0.85], "k_mesh": [6, 4, 1], "largest_force_eV_per_angstrom": 0.047, "relaxation_settled": true, "thickest_mixed_layer_angstrom": 1.0, "contact_atoms": 46, "contact_atoms_over_3.6_angstrom_from_the_semiconductors": 29, "structure_from_the_learned_potential": {"lattice_angstrom": [[0.0, 5.545, 0.0], [-7.841, 0.0, 0.0], [1.641, -1.619, 38.216]], "species": ["Pt", "Pt", "Ti", "Ti", "Pt", "Pt", "Pt", "Pt", "Ti", "Ti", "Si", "Pt", "Pt", "Pt", "Si", "Si", "Si", "Ge", "Si", "Ge", "Ge", "Si", "Si", "Si", "Ge", "Ge", "Si", "Si", "Ge", "Ge", "Si", "Si", "Ge", "Ge", "Si", "Si", "Ge", "Ge", "Si", "Si", "Ge", "Ge", "Si", "Si", "Ge", "Ge", "Si", "Si", "Ge", "Ge", "Ge", "Ge", "Si", "Si", "Ge", "Si", "Si", "Si", "Pt", "Si", "Pt", "Pt", "Ti", "Ti", "Pt", "Pt", "Pt", "Pt", "Ti", "Ti", "Pt", "Pt", "Pt", "Ti", "Pt", "Ti", "Pt", "Pt", "Ti", "Ti", "Pt", "Pt", "Pt", "Pt", "Ti", "Ti", "Pt", "Pt", "Pt", "Ti", "Pt", "Ti"], "cartesian_positions_angstrom": [[-1.757, 0.46, -15.161], [-5.675, 2.811, -15.094], [-1.797, 3.279, -14.767], [-5.747, 0.105, -14.69], [0.164, 4.39, -13.598], [0.159, 1.597, -13.467], [-3.59, 1.708, -13.541], [-3.75, 4.512, -13.531], [-5.674, 2.903, -12.394], [-1.749, 0.193, -12.126], [-2.552, 3.219, -11.809], [-6.014, -0.105, -11.585], [-0.249, 3.315, -11.154], [-3.938, 1.586, -10.737], [-4.026, 4.69, -10.47], [-6.37, 1.843, -10.018], [0.058, 5.29, -9.83], [-1.564, 1.635, -9.785], [-5.918, 2.73, -7.87], [-3.938, 4.099, -8.021], [-7.798, 4.208, -7.692], [-1.912, 2.817, -7.748], [-3.928, -0.064, -5.979], [0.01, 0.06, -5.811], [-5.849, 1.38, -5.886], [-1.991, 1.364, -5.858], [-1.96, 2.772, -3.921], [-5.881, 2.772, -3.921], [-3.921, 4.158, -3.921], [0.0, 4.158, -3.921], [0.0, 0.0, -1.96], [-3.921, 0.0, -1.96], [-1.96, 1.386, -1.96], [-5.881, 1.386, -1.96], [-5.881, 2.772, 0.0], [-1.96, 2.772, 0.0], [0.0, 4.158, 0.0], [-3.921, 4.158, 0.0], [-3.921, 0.0, 1.96], [0.0, 0.0, 1.96], [-5.881, 1.386, 1.96], [-1.96, 1.386, 1.96], [-1.96, 2.772, 3.921], [-5.881, 2.772, 3.921], [-3.921, 4.158, 3.921], [0.0, 4.158, 3.921], [0.03, 0.023, 5.849], [-3.957, 0.007, 5.88], [-1.967, 1.326, 5.806], [-5.879, 1.452, 6.006], [-7.872, 4.134, 7.735], [-3.911, 4.138, 7.798], [-1.975, 2.736, 7.703], [-5.891, 2.837, 8.095], [-1.94, 1.401, 9.668], [-0.1, 5.37, 9.766], [-3.597, 5.214, 9.922], [-5.885, 2.615, 10.593], [-5.846, 0.181, 10.719], [-2.11, 3.451, 11.042], [-3.81, 1.71, 11.641], [-7.753, 3.951, 11.673], [-0.153, 1.333, 12.154], [-4.162, 4.316, 12.354], [-2.085, 5.609, 13.376], [-6.074, 0.063, 13.495], [-2.027, 2.868, 13.455], [-6.006, 2.787, 13.504], [-4.009, 1.26, 14.591], [-0.139, 4.399, 14.655], [-0.163, 1.612, 15.047], [-4.047, 3.995, 15.076], [-6.01, 5.602, 16.262], [-6.026, 2.806, 16.239], [-2.106, 5.589, 16.25], [-2.088, 2.821, 16.279], [-4.058, 1.648, 17.436], [-0.128, 4.014, 17.442], [-4.059, 4.417, 17.886], [-0.131, 1.237, 17.869], [-2.088, 2.824, 19.04], [-6.019, 2.821, 19.044], [-6.024, 5.595, 19.1], [-2.086, 5.595, 19.103], [-4.052, 1.633, 20.247], [-0.127, 4.002, 20.278], [-4.059, 4.421, 20.688], [-0.131, 1.236, 20.71], [-2.125, 2.824, 21.874], [-2.09, 5.575, 21.884], [-5.972, 2.804, 21.878], [-6.011, 5.588, 21.91]]}, "structure_relaxed_in_r2scan": {"lattice_angstrom": [[0.0, 5.545, 0.0], [-7.841, 0.0, 0.0], [1.638, -1.681, 38.139]], "species": ["Pt", "Pt", "Ti", "Ti", "Pt", "Pt", "Pt", "Pt", "Ti", "Ti", "Si", "Pt", "Pt", "Pt", "Si", "Si", "Si", "Ge", "Si", "Ge", "Ge", "Si", "Si", "Si", "Ge", "Ge", "Si", "Si", "Ge", "Ge", "Si", "Si", "Ge", "Ge", "Si", "Si", "Ge", "Ge", "Si", "Si", "Ge", "Ge", "Si", "Si", "Ge", "Ge", "Si", "Si", "Ge", "Ge", "Ge", "Ge", "Si", "Si", "Ge", "Si", "Si", "Si", "Pt", "Si", "Pt", "Pt", "Ti", "Ti", "Pt", "Pt", "Pt", "Pt", "Ti", "Ti", "Pt", "Pt", "Pt", "Ti", "Pt", "Ti", "Pt", "Pt", "Ti", "Ti", "Pt", "Pt", "Pt", "Pt", "Ti", "Ti", "Pt", "Pt", "Pt", "Ti", "Pt", "Ti"], "cartesian_positions_angstrom": [[-1.754, 0.494, -15.144], [-5.665, 2.887, -15.078], [-1.793, 3.305, -14.745], [-5.744, 0.157, -14.669], [0.172, 4.41, -13.592], [0.188, 1.625, -13.53], [-3.598, 1.74, -13.566], [-3.736, 4.544, -13.527], [-5.68, 2.935, -12.373], [-1.735, 0.228, -12.152], [-2.606, 3.303, -11.755], [-6.034, -0.098, -11.561], [-0.241, 3.344, -11.144], [-3.978, 1.574, -10.799], [-4.023, 4.754, -10.379], [-6.401, 1.861, -9.999], [0.063, 5.328, -9.826], [-1.596, 1.636, -9.818], [-5.916, 2.725, -7.846], [-3.934, 4.092, -7.99], [-7.804, 4.193, -7.71], [-1.91, 2.794, -7.756], [-3.925, -0.052, -5.962], [0.007, 0.048, -5.816], [-5.856, 1.372, -5.878], [-1.984, 1.364, -5.856], [-1.96, 2.772, -3.921], [-5.881, 2.772, -3.921], [-3.921, 4.158, -3.921], [0.0, 4.158, -3.921], [0.0, 0.0, -1.96], [-3.921, 0.0, -1.96], [-1.96, 1.386, -1.96], [-5.881, 1.386, -1.96], [-5.881, 2.772, 0.0], [-1.96, 2.772, 0.0], [0.0, 4.158, 0.0], [-3.921, 4.158, 0.0], [-3.921, 0.0, 1.96], [0.0, 0.0, 1.96], [-5.881, 1.386, 1.96], [-1.96, 1.386, 1.96], [-1.96, 2.772, 3.921], [-5.881, 2.772, 3.921], [-3.921, 4.158, 3.921], [0.0, 4.158, 3.921], [0.032, 0.026, 5.85], [-3.948, 0.02, 5.877], [-1.961, 1.336, 5.807], [-5.883, 1.458, 6.012], [-7.866, 4.168, 7.76], [-3.9, 4.157, 7.798], [-1.959, 2.749, 7.698], [-5.881, 2.856, 8.088], [-1.956, 1.394, 9.659], [-0.09, 5.392, 9.804], [-3.567, 5.193, 9.949], [-5.918, 2.519, 10.54], [-5.803, 0.115, 10.74], [-2.092, 3.404, 11.046], [-3.859, 1.719, 11.705], [-7.73, 3.908, 11.67], [-0.142, 1.302, 12.115], [-4.134, 4.29, 12.362], [-2.071, 5.631, 13.384], [-6.073, 0.029, 13.485], [-2.005, 2.894, 13.469], [-5.983, 2.747, 13.532], [-4.02, 1.247, 14.57], [-0.14, 4.367, 14.642], [-0.163, 1.576, 15.015], [-4.038, 3.969, 15.082], [-6.002, 5.59, 16.226], [-6.023, 2.783, 16.232], [-2.105, 5.581, 16.247], [-2.078, 2.797, 16.273], [-4.055, 1.603, 17.432], [-0.122, 4.037, 17.434], [-4.054, 4.411, 17.847], [-0.129, 1.214, 17.827], [-2.086, 2.814, 18.97], [-6.022, 2.809, 18.967], [-6.024, 5.583, 19.096], [-2.079, 5.584, 19.098], [-4.048, 1.619, 20.211], [-0.126, 4.0, 20.237], [-4.061, 4.382, 20.629], [-0.134, 1.268, 20.631], [-2.114, 2.819, 21.823], [-2.091, 5.571, 21.822], [-5.977, 2.785, 21.818], [-6.018, 5.583, 21.843]]}}], "notes_on_the_results": {"notes": ["the search could add or remove atoms at the chemical potentials given, as if from a reservoir, and the interface energy includes what that gained; had the two crystals been their only source, with pure elements left over, the same cells would give 0.91 J/m², or less if those elements reacted in turn"]}, "run_times": ["structure search with the learned potential PET-MAD (92 atoms): 534 s on 16 vCPUs (AMD EPYC).", "r²SCAN relaxation in our DFT code (92 atoms): 83 s on 16 vCPUs (Intel Xeon).", "r²SCAN single point in our DFT code (92 atoms): 411 s on 16 vCPUs (Intel Xeon)."]}